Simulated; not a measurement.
{"formula": "MgSbAsO6", "space_group": "P-31c", "property": "large polarons", "method": {"name": "r²SCAN, by Fröhlich's model and Feynman's solution of it, from the band masses, the Born charges and the vibrations at Γ", "program": "dft", "known_error": "In our tests on six simple semiconductors and halides, the electrons' coupling lay within 20% of the value that follows from measurements in five (listed by Devreese, arXiv:cond-mat/0004497) and was half of it in CuCl (whose measured phonon we took from memory), and holes, edges of d or f bands and compounds of Pb, Bi or Po weren't tested."}, "notes": ["Spin–orbit coupling is left out. Where an edge is made of the levels of Sb or As, other than s levels, it can change that carrier's mass severalfold, and the other values change with the mass.", "Masses are in electron masses, at the polar phonons' energy from each band edge, and α is the Fröhlich coupling. The model leaves out short-range forces, which can trap a carrier whatever its α.", "Here k is in the reciprocal vectors of the cell that is given.", "The remaining notes are on the crystal's structure and ground state.", "The gap in r²SCAN is typically 20 to 30% too narrow, by our tests."], "structure": {"cell": {"a": 4.981, "c": 9.041}, "sites": [["Mg", "2b", 0, 0, 0], ["Sb", "2c", "1/3", "2/3", 0.25], ["As", "2d", "2/3", "1/3", 0.25], ["O", "12i", 0.0216, 0.3677, 0.6354]], "relaxed_in": "r²SCAN", "starting_structure": "a calculated one from the Alexandria database"}, "values": {"electron_frohlich_coupling": 1.5, "electron_polaron_binding_meV": 117, "electron_polaron_mass_m_e": 0.48, "hole_frohlich_coupling": null, "hole_polaron_binding_meV": null, "hole_polaron_mass_m_e": null, "mean_longitudinal_polar_phonon_meV": 77}, "ground_state": {"method": "r²SCAN", "program": "dft", "energy_above_hull_meV_per_atom": 51, "magnetic_order": "none"}, "notes_on_the_results": {"notes": ["ε∞ is 3.51 and ε₀ is 10.0, and 1/ε∞ − 1/ε₀, as a mean over directions, is 0.185. The longitudinal polar modes that screen most lie between 46 and 94 meV.", "Electrons, at Γ: the conductivity mass is 0.36, and α uses ⟨√m⟩² = 0.36. Summed over the polar modes, α is 1.50, and with a mean phonon of 77 meV the length √(ħ/2mω) is 11.8 Å. The polaron is bound by 117 meV, and its mass is 0.48.", "Holes, at a point near k = (0.61, −0.31, 0.41): the conductivity mass is 5.9, and α uses ⟨√m⟩² = 6.2. Summed over the polar modes, α is 6.01, and with a mean phonon of 79 meV the length √(ħ/2mω) is 2.8 Å. The polaron is bound by 528 meV, and its mass is 70. With the band's anisotropy, the coupling adds to the polaron's mass, to first order, as α = 8.45 would in a round band. By direction and band, the masses run from about 1.3 to 14 or more, so one mass stands for them only roughly. The polaron's binding and mass are unsure, since so strongly coupled a carrier may well trap itself and hop, which a large polaron's model doesn't describe. The conductivity mass and the polaron's mass are unsure, since they depend on how the band is interpolated and averaged between the calculated directions. None of these numbers for the holes counts as a value, since in r²SCAN another valley at a point near k = (0.3, 0, 0), or a flat stretch of the band, lies within 0.05 eV of their edge, and the model leaves that out.", "Each band within 0.12 eV of an edge is calculated out to 0.4 Å⁻¹ from it, and interpolated smoothly between the calculated directions. The conductivity mass is from the carriers' mean squared speed in those bands, by Boltzmann's weights. Their kT is set to two fifths of the phonons' energy, so that a parabolic band's current would be carried at that energy.", "For the coupling and the range of masses, a band is taken as a parabola in each direction, which understates α and the polaron's mass where it flattens further out. Where it doesn't reach the phonons' energy, the parabola is fitted where it comes nearest to that, and is rough. In the coupling, a split-off band counts by its Boltzmann factor at 300 K, or is left out if it's over 0.04 eV away and flat in some direction. A polaron's mass is the conductivity mass times the factor that Feynman's whole solution gives for the ellipsoid that best fits its band."]}, "run_times": {"this_property": ["r²SCAN DFPT Γ-point phonons, permittivity and Born charges with their ground state (18 atoms, 75 k-points, further k-points of its own for the field's response): 30 s on 16 vCPUs (AMD EPYC).", "r²SCAN single point with band energies, 2 runs (18 atoms, 75 k-points): 4 s (bands at 56 k-points) and 19 s (bands at 197 k-points) on 16 vCPUs.", "r²SCAN single point with band energies, 4 runs (18 atoms, 75 k-points): from 13 s (bands at 1 k-point) to 24 s (bands at 34 k-points) on 4 vCPUs (Intel Xeon), summing to 72 s.", "Together these used 19 vCPU-minutes."]}}